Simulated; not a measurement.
{"formula": "Cs3Pa2UAs6", "space_group": "C2/m", "property": "electric field gradients and quadrupole couplings", "method": {"name": "r²SCAN+rVV10", "program": "dft", "known_error": "In our tests on 74 crystals, none a known magnet or with a U, 83 quadrupole couplings lay typically 10% from the measured ones, but small ones can be far off, and in four salts with nearly degenerate d orbitals Fe's Mössbauer splittings were mostly 1.6 to 3 times too large."}, "notes": ["The gradients are for atoms at rest. Vzz is the tensor's principal value of largest size. A coupling is the size of eQVzz/h, for the isotope's tabulated quadrupole moment Q (Stone, IAEA, INDC(NDS)-0833, 2021). A site's number counts its element's sites in the structure's order.", "Spin–orbit coupling is left out, which can move the gradients at and beside Pa and U. In our tests it moved some heavy elements' by next to nothing, and Bi's in Bi₂Se₃ by over half.", "The gradients are those of the magnetic state, whose order, uneven filling of the orbitals or slight distortion can give a site a gradient or an asymmetry that the structure's symmetry forbids. Where it makes a site's atoms differ, the largest is given. An NQR line leaves out the hyperfine field of that order, which would split it.", "The remaining notes are on the crystal's structure and ground state.", "Few compounds of Pa have been made, so a missing competing phase is likelier than usual.", "A partly filled 5f shell has several states in r²SCAN, and a calculation can end in one that is up to 0.1 eV per atom above the lowest, with another gap and another ranking of the magnetic orders.", "The ground state's moments on uranium are the spins alone, without the orbital moments that spin–orbit coupling brings. The real moments on uranium, and their order, may be quite different, or they may vanish.", "r²SCAN+rVV10 can choose the wrong magnetic order, or give one to a crystal that really has none."], "caution": "The crystal's structure or ground state is in some doubt; see the notes after the results.", "values": {"sites": {"Cs1": {"Vzz_1e21_V_per_m2": -15.8, "asymmetry": 0.0, "isotope": "133Cs", "quadrupole_coupling_size_MHz": 1.31, "highest_NQR_line_MHz": 0.28}, "Cs2": {"Vzz_1e21_V_per_m2": -15.8, "asymmetry": 0.0, "isotope": "133Cs", "quadrupole_coupling_size_MHz": 1.31, "highest_NQR_line_MHz": 0.28}, "Pa": {"Vzz_1e21_V_per_m2": null}, "U": {"Vzz_1e21_V_per_m2": null}, "As1": {"Vzz_1e21_V_per_m2": 4.18, "asymmetry": 0.28, "Vzz_axis": "at 49° to its shortest bond (to U)", "isotope": "75As", "quadrupole_coupling_size_MHz": 31.4, "highest_NQR_line_MHz": 15.9}, "As2": {"Vzz_1e21_V_per_m2": 4.17, "asymmetry": 0.28, "Vzz_axis": "at 49° to its shortest bond (to U)", "isotope": "75As", "quadrupole_coupling_size_MHz": 31.4, "highest_NQR_line_MHz": 15.9}}}, "structure": {"cell": {"a": 7.391, "b": 12.802, "c": 8.658, "beta": 106.53}, "sites": [["Cs", "2a", 0, 0, 0], ["Cs", "4g", 0, 0.333, 0], ["Pa", "4h", 0, 0.1667, 0.5], ["U", "2d", 0, 0.5, 0.5], ["As", "4i", 0.2254, 0, 0.6717], ["As", "8j", 0.2231, 0.3341, 0.6716]], "relaxed_in": "r²SCAN+rVV10", "starting_structure": "a calculated one from the Alexandria database"}, "ground_state": {"method": "r²SCAN+rVV10", "program": "dft", "energy_above_hull_meV_per_atom": 23, "magnetic_order": "antiferromagnetic", "kind_of_order_is_decided_in_this_method": false}, "notes_on_the_results": {"notes": ["In 10²¹ V/m², Vzz comes out as +25.9 (asymmetry 0.00) at Pa and +24.3 (asymmetry 0.00) at U. That isn't given as a value, since the f shell may be partly filled, and this calculation can't be relied on for which of its orbitals are filled.", "By Löwdin's projections, As1's p orbital along the axis of Vzz holds 1.19 electrons, and the two across it 1.23 each on average; As2's p orbital along the axis of Vzz holds 1.19 electrons, and the two across it 1.23 each on average. These counts move charge from anions to cations, so they compare only between sites with like neighbours, and to about 0.03 electron. In our tests an imbalance of under 0.2 electron followed the gradient poorly.", "The remaining notes are on the crystal's structure and ground state.", "The magnetic order is undecided, since the lowest states are too close to rank with confidence.", "The gap depends on the order: in r²SCAN+rVV10 and on the same k-points, another state, with a net moment of 1.0 μB per formula unit, has a gap that is 0.06 eV narrower.", "The ground state's band edges weren't searched for again with spin–orbit coupling, so its gap with that may be too wide.", "At its size, the gap in r²SCAN+rVV10 is typically 20 to 40% too narrow, by our tests, and can be under half the real one."]}, "run_times": {"this_property": ["r²SCAN+rVV10 single point with electric field gradients (24 atoms, 50 k-points, spin-polarised): 2.4 min on 16 vCPUs (Intel Xeon).", "r²SCAN+rVV10 single point (24 atoms, 50 k-points, spin-polarised): 3.5 min on 16 vCPUs (Intel Xeon).", "Together these used 95 vCPU-minutes."]}}